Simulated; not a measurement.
{"fragment": "I", "formula": "I", "covered_by": "I*, 13 in the cell, or 8.3 a nm²", "face": "IrSi(011)", "about": "Part of a network of reactions for the thermal atomic layer deposition of IrSi on itself. The slab was cut from the crystal at rev-vdW-DF2's lattice (a = 5.556, b = 3.295, c = 6.265 Å), and is 7.4 Å thick, with its lowest 50% of atoms held and Si outermost. In rev-vdW-DF2 it had the lowest surface energy, by only 1 to 3%, of 38 endings of 9 low-index faces that aren't polar, each in its smallest cell, at chemical potentials midway between those of the film's equilibria with its two neighbouring solids. In rev-vdW-DF2's tests of this slab with Cl, CO and an adatom, a finer k-mesh than the energies' moved an energy of adsorption by up to 0.03 eV (1.6%), and more held layers by 0.07 eV (4.1%), where the percentages are of those energies' mean size.", "method": "Plane-wave PAW DFT in our DFT code. rev-vdW-DF2 made the structures and vibrations, from starts that learned potentials proposed, and r²SCAN+rVV10, optB88-vdW and RPBE are single points on those structures. optB88-vdW is close kin to rev-vdW-DF2, so their agreement shows little. RPBE has no dispersion, so it binds large fragments too weakly, to the slab and to each other. A star marks what is adsorbed. Energies are electronic, with no zero-point energy unless they say so. PET-MAD ran with D3 dispersion. The slab is Ir48Si48, with its lowest 48 atoms held, in a cell of 1.57 nm² by 22.5 Å, with a dipole correction. Its k-mesh is 2×2 shifted for structures and 2×2 shifted for energies, which are extrapolated from a Gaussian smearing of 0.2 eV. Each energy had a search for lower electronic states. rev-vdW-DF2's also tested for a magnet, and the other methods have spin only where it found one. In a bond or a structure the slab's atoms are marked (s) and the layer's (l), and z is from the slab's highest atom under the layer alone. Atoms count as bonded within 1.22 times the sum of their covalent radii plus 0.1 Å, and hollows of different stacking aren't told apart. Wavenumbers are with the slab held still, so by the reduced mass the stretch of a bond to one of its atoms is too low, by up to about half where that atom is much the lighter. The layer is held still too, so the stretch of a heavy atom's bond to one of its light atoms can be several times too low. The layer's copies are spectators, and whatever the equation names is added to them. Every structure has that same count, which stay whole on the slab but are arranged anew, and its energy is taken against the layer alone, as its own search arranged it, which needn't be the lowest way. What is added can squeeze the spectators into the rest of a small cell, which can cost more than on a wide face at this coverage. Only a metal atom that is added, bare or in a complex, may bond to spectators, and not if one of its ligands is their like. Any other bond to one counts as another species, and so as another step. Whether such a layer would form, or last at a process's temperature, isn't tested here.", "the_layer_alone_in_rev-vdW-DF2": {"copies_by_their_bonds": {"I to 1 Si": 6, "I to 2 Ir and 1 Si": 5, "I to 2 Ir": 2}}, "known_errors": ["Against 9 binding energies of H, O and small molecules on Ru, Rh and Ir, derived from measurements, the mean absolute error was 0.33 eV (29% of the mean size) in rev-vdW-DF2, 0.49 (43%) in r²SCAN+rVV10, 0.33 (29%) in optB88-vdW and 0.29 (25%) in RPBE. In rev-vdW-DF2, all of them were too strong. RPBE's error is mostly that of NH₃ and two alkanes, which it binds too weakly or not at all. In rev-vdW-DF2, 7 differences between them of over 0.2 eV (0.61 on average) were 25% off, and 100% had the right sign. So rev-vdW-DF2 missed our pass mark (0.2 eV and 25%, with differences under 50% off and 85% right in sign). Trends between faces are barely tested. No measured case had a halogen, a precursor or a large ligand, or was on Mo or a compound.", "That check is of clean faces. Among spectators only two values were checked, water's binding among O on Ru and CO's barrier to burning among O on Rh (with 0.44 of a layer, against the measured 0.5), and the mean absolute error was 0.18 eV (20% of the mean size) in rev-vdW-DF2, 0.33 (37%) in r²SCAN+rVV10, 0.18 (21%) in optB88-vdW and 0.27 (30%) in RPBE. These are too few for a pass.", "A lower arrangement may exist. A fragment that is no step's reactant has seldom had such a start.", "Of 161 random states and tops on covered faces, a search twice as long from another seed found one lower by over 0.1 eV for 29 (18%), by 1.12 eV at most, and only a higher one for 25. It found one for 1 of the 2 that had none.", "In 14 random cases with no spin in the narrower cells, VASP's r²SCAN+rVV10 gave the saddles' heights over their two ends within 0.008 eV of this program's on average (1.0% of their mean size), and 0.04 eV at worst."], "search": "The learned potential PET-MAD relaxed 64 starts, and then 32 changes to the lowest. Some were set aside, as two spectators came within bonding distance (8 starts); it bonded to a spectator (4 starts). Another learned potential relaxed the lowest again. DFT relaxed 5 of the proposed structures.", "reaction": "I(g) → I*", "its_energy_eV": {"covered": {"rev-vdW-DF2": -1.25, "r²SCAN+rVV10": -1.15, "optB88-vdW": -1.12, "RPBE": -0.26, "range": "0.99 eV, 105% of their mean size (0.13 eV without RPBE)", "signs": "agree"}, "clean": {"rev-vdW-DF2": -2.56, "r²SCAN+rVV10": -2.67, "optB88-vdW": -2.56, "RPBE": -2.14}}, "rise_from_the_clean_face_eV": {"rev-vdW-DF2": 1.31, "r²SCAN+rVV10": 1.52, "optB88-vdW": 1.44, "RPBE": 1.89, "range": "0.58 eV, 38% of their mean size (0.21 eV without RPBE)", "signs": "agree"}, "in_rev-vdW-DF2": {"bonded": "I to 1 Si", "bonded_on_the_clean_face": "I to 1 Si", "bonds_to_the_slab_Å": {"I1–Si(s)": [2.69]}, "bader_charge_e": -0.35, "work_function_eV": {"the_layer_alone": 4.99, "with_it": 4.94}, "to_the_nearest_spectators_Å": ["I1–I(l) 3.42", "I1–I(l) 3.43", "I1–I(l) 3.68"], "structure_Å": "I1 0.00 0.00 2.65; Si(s) -0.04 0.36 -0.02; I(l) -1.21 2.90 1.28; I(l) 1.37 -2.84 1.28; I(l) -2.82 -2.07 1.50"}, "run_times": ["a search for a fragment's layers with the learned potential PET-MAD (116 atoms): 2,342 s on 16 vCPUs (AMD EPYC).", "anneals by molecular dynamics, and relaxations with a learned potential, and not DFT, 2 runs (109 to 110 atoms): 118 s each on one shared H100.", "relaxations with a learned potential, and not DFT, 3 runs (109 to 110 atoms): 1 to 2 s each on one shared H100.", "rev-vdW-DF2 relaxation of a slab in our DFT code, 14 runs (109 to 110 atoms): 42 to 381 s each on 16 vCPUs (AMD EPYC, Intel Xeon).", "rev-vdW-DF2 single point on a slab in our DFT code, with a search for lower electronic states, 5 runs (109 to 110 atoms): 35 to 500 s each on 16 vCPUs (AMD EPYC).", "a search for a fragment's poses with the learned potential PET-MAD (97 atoms): 47 s on 16 vCPUs (AMD EPYC).", "a search for a fragment's poses among spectators with the learned potential PET-MAD (110 atoms): 308 s on 16 vCPUs (AMD EPYC).", "r²SCAN+rVV10 single point on a slab in our DFT code, with a search for lower electronic states, 2 runs (109 to 110 atoms): 164 to 220 s each on 16 vCPUs (AMD EPYC).", "optB88-vdW single point on a slab in our DFT code, with a search for lower electronic states, 2 runs (109 to 110 atoms): 51 to 130 s each on 16 vCPUs (AMD EPYC, Intel Xeon).", "RPBE single point on a slab in our DFT code, with a search for lower electronic states, 2 runs (109 to 110 atoms): 33 to 61 s each on 16 vCPUs (AMD EPYC, Intel Xeon).", "rev-vdW-DF2 force constants of an adsorbate by finite differences in our DFT code (110 atoms): 123 s on 16 vCPUs (AMD EPYC)."]}